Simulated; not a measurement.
{"formula": "Sr6Sb2AsP", "space_group": "P2_1/c", "property": "effective masses", "method": {"name": "r²SCAN+rVV10 without spin–orbit coupling or phonons, as the bare bands' conductivity masses, averaged over each edge's carriers at 300 K", "program": "The DFT code and BoltzTraP2 26.3.1", "known_error": "In our tests against HSE06 with spin–orbit coupling, r²SCAN's mean masses were 8% off for the electrons of 12 semiconductors and 13% off for the holes of nine, which were mostly too light."}, "notes": ["A carrier's mass is the harmonic mean over directions.", "The distance to the next band is the least at one k-point, among the states within 0.1 eV of the edge.", "Spin–orbit coupling on its heavy atoms can change the masses markedly.", "The remaining notes are on the crystal's structure and ground state.", "The gap in r²SCAN+rVV10 is typically 20 to 30% too narrow, by our tests."], "structure": {"cell": {"a": 7.85, "b": 8.362, "c": 13.678, "beta": 125}, "sites": [["Sr", "4e", 0.1308, 0.1908, 0.4391], ["Sr", "4e", 0.2513, 0.6953, 0.4381], ["Sr", "4e", 0.3758, 0.0548, 0.2524], ["Sb", "4e", 0.227, 0.074, 0.7498], ["As", "2a", 0, 0, 0], ["P", "2d", 0.5, 0, 0.5]], "relaxed_in": "r²SCAN+rVV10", "starting_structure": "a calculated one from the Alexandria database"}, "values": {"electron_mass_mₑ": 0.25, "electron_masses_by_direction_mₑ": {"along b": 0.22, "at 2° from a": 0.23, "at 2° from the normal to the ab plane": 0.31}, "electron_density_of_states_mass_mₑ": 0.23, "effective_density_of_conduction_states_at_300_K_per_cm3": 2.8e+18, "conduction_bottom_at": "Γ", "distance_to_the_next_conduction_band_eV": 0.2, "hole_mass_mₑ": 1.4, "hole_masses_by_direction_mₑ": {"at 10° from the normal to the ab plane": 0.82, "along b": 1.8, "at 10° from a": 3.3}, "hole_density_of_states_mass_mₑ": 1.4, "effective_density_of_valence_states_at_300_K_per_cm3": 4.2e+19, "valence_top_at": "Γ", "distance_to_the_next_valence_band_eV": 0.02}, "ground_state": {"method": "r²SCAN+rVV10", "program": "dft", "energy_above_hull_meV_per_atom": 10, "magnetic_order": "none"}, "run_times": {"this_property": ["r²SCAN+rVV10 single point with band energies, 6 runs (20 atoms, 18 k-points): from 14 s (bands at 25 k-points) to 61 s (bands at 320 k-points) on 16 vCPUs (AMD EPYC), summing to 4.5 min.", "BoltzTraP2, band interpolation and Boltzmann transport (20 atoms, 11 bands, 561 irreducible k-points): 11 s on 4 vCPUs (AMD EPYC).", "Together these used 73 vCPU-minutes."]}}